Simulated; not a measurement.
{"material": "ZrO2 with Al on 3.12% of the cation sites, Gd on 3.12% of the cation sites and compensating vacancies on 1.56% of the O sites, stress-free", "series": ["ZrO2 with 1 X on cation sites, 1 Gd on cation sites and 1 anion vacancy, in a cell of 32 formula units, stress-free: the element X changes", "ZrO2 with 1 Al on cation sites, 1 X on cation sites and 1 anion vacancy, in a cell of 32 formula units, stress-free: the element X changes", "Fluorite oxides with 1 Al on cation sites, 1 Gd on cation sites and 1 anion vacancy, in a cell of 32 formula units, stress-free: the host changes", "ZrO2 with n Al on cation sites, n Gd on cation sites and n anion vacancies, in a cell of 32 formula units, stress-free: the number n changes"], "method": "Plane-wave PAW DFT in our DFT code, with static nuclei, in a neutral periodic cell of 32 formula units, Zr30AlGdO63. Structures were searched with the learned potential PET-MAD, which also proposed the steps, and relaxed on r²SCAN+rVV10's forces at the k-point (¼, ¼, ¼). Values in r²SCAN, PBEsol and LDA are each relaxed again in that functional, on its own lattice, and HSE06's are single points on the r²SCAN+rVV10 structures. Energies, gaps and charges are taken on four k-points that include Γ, after a search for lower electronic states, which also tries spin in the main method, and in the others if the gap is narrow. A gap is between the last filled and the first empty level there, a defect's included. The smooth cutoff is centred at 570 eV, or 510 eV in HSE06. The cell's edges are free and its angles held, but for the monoclinic phase's own. The polar phase's long axis is a, its polar and spacer layers alternate along b, and its polar axis is c. Space groups are those of the pure oxides. Each phase was tested for a plateau by relaxing its atoms further, towards 0.001 eV/Å, and then its cell if they moved, and any fall of over 0.5 meV per formula unit was kept. The cations are in one fixed quasi-random arrangement. The 4f shell of Gd is held in the core. Coordinations are Hoppe's effective ones, with their weighted bond lengths. PET-MAD tried each compensating vacancy or guest anion on each site in turn, separately in each stress-free phase. The search for the tetragonal phase leans against forms in which Hf and Zr lose their eighth bond, and of two searches for a sevenfold phase, one that keeps it whole is preferred to one that half collapses. Two cells' levels are lined up by the mean electrostatic potential at their O atoms. There is no vibrational, surface or interface energy.", "known_errors": ["The checks against measurements give mean differences, for r²SCAN+rVV10 unless another method is named. Our marks were set beforehand. A value's is in brackets, and changes between compositions or stresses have to be within 50% of their size, with 80% going the right way.", "The polar phase's lattice constants, against measured ones of HfO2 with Ce, Y or Zr and of ZrO2: 0.6% off on 16 values (mark 1%). This met our marks.", "The HSE06 gap, against a film of Hf0.5Zr0.5O2: 6% too high on 1 value (mark 10%). This met our marks.", "The tetragonal phase's energy over the monoclinic's at 0 K, against the heats of that change in hot HfO2 and ZrO2: 28% too high on 2 values (mark 30%); the change is 98% off. This missed our marks.", "Whether the dopants with which one lab found a high remanent polarisation (Y, La, Sr, Ba, Nd, Sm and Er) favour polar over monoclinic HfO2, at 6.25%, more than those with a low one (Al, Ga, In, Mg, Co and Ni): 42 of 42 pairs go the right way. This met our marks. The order within either group wasn't tested.", "Which way HfO2's phases move with more Y, Sr, Ba, Mg or Ce, against experiment: 5 of 6 go the right way. This met our marks. The wrong one is Mg's.", "Other dopants weren't checked, nor the effects of vacancies or strain.", "VASP's r²SCAN+rVV10 differs by 6% on 23 energies (of 36 meV per formula unit on average).", "In undoped crystals, on 33 energies (of 47 meV per formula unit on average), the differences from the RPA are 6% for r²SCAN+rVV10, 33% for r²SCAN, 13% for PBEsol, 35% for LDA and 50% for HSE06.", "A doped cell's stress-free phases are searched twice, the second time harder. So a lower form may remain.", "Another quasi-random arrangement of the dopants changed 84 energies between phases by 24% on average, and 28 meV per formula unit at most."], "energy_over_the_polar_phase_meV_per_formula_unit": {"monoclinic (P2₁/c)": {"r²SCAN+rVV10": -31.9, "r²SCAN": -43.6, "PBEsol": -48.6, "LDA": -38.1, "HSE06": -53.4, "methods_agree_on_the_sign": "yes"}, "antipolar orthorhombic (Pbca)": {"r²SCAN+rVV10": -13.6, "r²SCAN": -7.4, "PBEsol": -11.2, "LDA": -14.9, "HSE06": -3.3, "methods_agree_on_the_sign": "yes"}, "tetragonal (P4₂/nmc)": {"r²SCAN+rVV10": -11.0, "r²SCAN": -4.5, "PBEsol": -8.8, "LDA": -26.5, "HSE06": -1.9, "methods_agree_on_the_sign": "too close to tell"}}, "lowest_of_these": {"r²SCAN+rVV10": "monoclinic", "r²SCAN": "monoclinic", "PBEsol": "monoclinic", "LDA": "monoclinic", "HSE06": "monoclinic"}, "r²SCAN+rVV10_over_the_polar_phase_in_two_other_quasi_random_arrangements_searched_once_meV_per_formula_unit": [{"monoclinic": -41.5, "antipolar": -23.6, "tetragonal": -10.9}, {"monoclinic": -28.5, "antipolar": -7.1, "tetragonal": -8.9}], "changes": {"from": "ZrO2, stress-free", "the monoclinic (P2₁/c) phase's energy over the polar phase's, in meV per formula unit": {"r²SCAN+rVV10": 2.3, "r²SCAN": 6.8, "PBEsol": 4.1, "LDA": 1.4, "HSE06": 9.3, "methods_agree_on_the_sign": "too close to tell"}, "the antipolar orthorhombic (Pbca) phase's energy over the polar phase's, in meV per formula unit": {"r²SCAN+rVV10": 0.2, "r²SCAN": 2.6, "PBEsol": 0.0, "LDA": -1.7, "HSE06": 4.1, "methods_agree_on_the_sign": "too close to tell"}, "the tetragonal (P4₂/nmc) phase's energy over the polar phase's, in meV per formula unit": {"r²SCAN+rVV10": -37.8, "r²SCAN": -34.9, "PBEsol": -34.8, "LDA": -36.6, "HSE06": -33.6, "methods_agree_on_the_sign": "yes"}, "the polar phase's gap, in eV": {"r²SCAN+rVV10": -0.36, "r²SCAN": -0.29, "PBEsol": -0.26, "LDA": -0.32, "HSE06": -0.33, "methods_agree_on_the_sign": "yes"}, "the polar phase's last filled and first empty levels, in eV": {"HSE06": [0.01, -0.32]}}, "phases": {"polar orthorhombic (Pca2₁)": {"search": "PET-MAD relaxed 91 starts, of which 91 kept this phase, and r²SCAN+rVV10 refined 15.", "r²SCAN+rVV10": {"a_b_c_A": [5.278, 5.072, 5.103], "volume_per_cation_site_A3": 34.15, "by_element": {"Al": {"coordination": 4.9, "bond_A": 1.882, "bader_charge_e": 2.58}, "Zr": {"coordination": 6.6, "bond_A": 2.14, "bader_charge_e": 2.69}, "Gd": {"coordination": 6.9, "bond_A": 2.293, "bader_charge_e": 2.21}, "O": {"coordination": 3.3, "bond_A": 2.132, "bader_charge_e": -1.36}}, "mean_anion_shifts_from_fluorite_A": {"tetragonal_along_a": 0.354, "polar_along_c": 0.25, "antipolar_along_c": 0.256}, "rms_shift_from_the_pure_phase_A": 0.13}, "r²SCAN": {"a_b_c_A": [5.296, 5.083, 5.117]}, "PBEsol": {"a_b_c_A": [5.263, 5.062, 5.091]}, "LDA": {"a_b_c_A": [5.215, 5.028, 5.051]}, "gap_eV": {"r²SCAN+rVV10": 4.04, "r²SCAN": 4.11, "PBEsol": 3.61, "LDA": 3.58, "HSE06": 5.19}, "lowest_sites_found": [{"what": "anion vacancy", "bonded_sites": ["Al", "Zr", "Zr"], "nearest_dopant_A": 2.0}]}, "monoclinic (P2₁/c)": {"search": "PET-MAD relaxed 91 starts, of which 91 kept this phase, and r²SCAN+rVV10 refined 15.", "r²SCAN+rVV10": {"a_b_c_A": [5.281, 5.141, 5.223], "angles_deg": [90.0, 90.0, 99.3], "volume_per_cation_site_A3": 34.99, "by_element": {"Al": {"coordination": 4.9, "bond_A": 1.905, "bader_charge_e": 2.59}, "Zr": {"coordination": 6.6, "bond_A": 2.139, "bader_charge_e": 2.68}, "Gd": {"coordination": 6.8, "bond_A": 2.288, "bader_charge_e": 2.2}, "O": {"coordination": 3.4, "bond_A": 2.133, "bader_charge_e": -1.35}}}, "r²SCAN": {"a_b_c_A": [5.313, 5.164, 5.224], "angles_deg": [90.0, 90.0, 99.5]}, "PBEsol": {"a_b_c_A": [5.284, 5.139, 5.206], "angles_deg": [90.0, 90.0, 99.7]}, "LDA": {"a_b_c_A": [5.231, 5.096, 5.174], "angles_deg": [90.0, 90.0, 99.6]}, "gap_eV": {"r²SCAN+rVV10": 4.17, "r²SCAN": 4.16, "PBEsol": 3.67, "LDA": 3.67, "HSE06": 5.28}, "last_filled_and_first_empty_levels'_shifts_from_the_polar_phase_eV": {"HSE06": [-0.05, 0.05]}, "lowest_sites_found": [{"what": "anion vacancy", "bonded_sites": ["Al", "Zr", "Zr"], "nearest_dopant_A": 2.0}]}, "antipolar orthorhombic (Pbca)": {"search": "PET-MAD relaxed 91 starts, of which 90 kept this phase, and r²SCAN+rVV10 refined 14.", "r²SCAN+rVV10": {"a_b_c_A": [5.254, 5.039, 5.094], "volume_per_cation_site_A3": 33.72, "by_element": {"Al": {"coordination": 4.9, "bond_A": 1.903, "bader_charge_e": 2.59}, "Zr": {"coordination": 6.7, "bond_A": 2.145, "bader_charge_e": 2.69}, "Gd": {"coordination": 6.9, "bond_A": 2.306, "bader_charge_e": 2.21}, "O": {"coordination": 3.4, "bond_A": 2.136, "bader_charge_e": -1.35}}}, "r²SCAN": {"a_b_c_A": [5.263, 5.053, 5.108]}, "PBEsol": {"a_b_c_A": [5.242, 5.029, 5.082]}, "LDA": {"a_b_c_A": [5.203, 4.992, 5.04]}, "gap_eV": {"r²SCAN+rVV10": 4.25, "r²SCAN": 4.27, "PBEsol": 3.75, "LDA": 3.73, "HSE06": 5.38}, "last_filled_and_first_empty_levels'_shifts_from_the_polar_phase_eV": {"HSE06": [-0.12, 0.08]}, "lowest_sites_found": [{"what": "anion vacancy", "bonded_sites": ["Al", "Zr", "Zr"], "nearest_dopant_A": 2.1}]}, "tetragonal (P4₂/nmc)": {"search": "PET-MAD relaxed 91 starts, of which 91 kept this phase, and r²SCAN+rVV10 refined 18.", "r²SCAN+rVV10": {"a_b_c_A": [5.194, 5.087, 5.086], "volume_per_cation_site_A3": 33.6, "by_element": {"Al": {"coordination": 4.0, "bond_A": 1.819, "bader_charge_e": 2.59}, "Zr": {"coordination": 6.6, "bond_A": 2.149, "bader_charge_e": 2.69}, "Gd": {"coordination": 7.8, "bond_A": 2.351, "bader_charge_e": 2.22}, "O": {"coordination": 3.2, "bond_A": 2.138, "bader_charge_e": -1.36}}, "rms_shift_from_the_pure_phase_A": 0.15, "share_of_Hf_and_Zr_with_eight_bonds_of_those_that_vacancies_allow": 0.95}, "r²SCAN": {"a_b_c_A": [5.221, 5.098, 5.098]}, "PBEsol": {"a_b_c_A": [5.172, 5.075, 5.073]}, "LDA": {"a_b_c_A": [5.104, 5.039, 5.035]}, "gap_eV": {"r²SCAN+rVV10": 4.43, "r²SCAN": 4.43, "PBEsol": 3.92, "LDA": 3.92, "HSE06": 5.55}, "last_filled_and_first_empty_levels'_shifts_from_the_polar_phase_eV": {"HSE06": [-0.08, 0.29]}, "lowest_sites_found": [{"what": "anion vacancy", "bonded_sites": ["Zr", "Zr", "Zr", "Zr"], "nearest_dopant_A": 4.3}]}, "non-polar orthorhombic (Pbcn)": {"search": "PET-MAD relaxed 171 starts, of which 50 kept this phase, and r²SCAN+rVV10 refined 4.", "not_found": "In r²SCAN+rVV10 it relaxed to a structure nearer to the tetragonal phase. It ended 0.16 Å rms from the pure tetragonal phase, with 0 atoms over 0.7 Å from its sites, and 9% of the way to the polar phase. That end lies at +3.3 meV per formula unit from the polar phase."}}, "r²SCAN+rVV10_structure_of_the_polar_phase": {"cell_A": [[10.556, 0.0, 0.0], [0.0, 10.145, 0.0], [0.0, 0.0, 10.206]], "fractional_positions": {"Al": "0.0538 0.0290 0.0339", "Zr": "0.0138 0.0093 0.4965; 0.9876 0.2390 0.2437; 0.9811 0.2407 0.7517; 0.0126 0.5130 0.9979; 0.0132 0.5047 0.4975; 0.9865 0.7435 0.2482; 0.9879 0.7357 0.7338; 0.2420 0.0047 0.2574; 0.2239 0.0082 0.7574; 0.2658 0.2458 0.9976; 0.2641 0.2412 0.5028; 0.2320 0.5075 0.7485; 0.2600 0.7444 0.9993; 0.2651 0.7430 0.5003; 0.5159 0.0078 0.9976; 0.5146 0.0117 0.4989; 0.4863 0.2400 0.2478; 0.4826 0.2409 0.7470; 0.5097 0.5052 0.9999; 0.5145 0.5099 0.5003; 0.4847 0.7413 0.2517; 0.4802 0.7431 0.7502; 0.7389 0.0053 0.2452; 0.7334 0.0101 0.7439; 0.7665 0.2406 0.9951; 0.7661 0.2412 0.4940; 0.7371 0.5006 0.2513; 0.7334 0.5068 0.7515; 0.7459 0.7376 0.0107; 0.7629 0.7419 0.4985", "Gd": "0.2377 0.5062 0.2499", "O": "0.1497 0.1405 0.1319; 0.1156 0.1459 0.3788; 0.1330 0.1438 0.6325; 0.1032 0.1430 0.8890; 0.0615 0.4016 0.1641; 0.1768 0.4063 0.4427; 0.0627 0.4116 0.6819; 0.1814 0.4121 0.9271; 0.1245 0.6538 0.1188; 0.1111 0.6489 0.3793; 0.1327 0.6435 0.6229; 0.1102 0.6469 0.8701; 0.0675 0.9164 0.1834; 0.1826 0.9110 0.4329; 0.0624 0.9089 0.6770; 0.1511 0.9080 0.9371; 0.3944 0.0975 0.1271; 0.3670 0.1109 0.3770; 0.3829 0.1058 0.6258; 0.3576 0.1068 0.8758; 0.3269 0.3305 0.1674; 0.4283 0.3461 0.4241; 0.3165 0.3417 0.6790; 0.4319 0.3416 0.9223; 0.3888 0.6155 0.1203; 0.3724 0.6153 0.3824; 0.3832 0.6086 0.6274; 0.3581 0.6089 0.8756; 0.3164 0.8403 0.1778; 0.4284 0.8506 0.4231; 0.3104 0.8423 0.6830; 0.4237 0.8476 0.9241; 0.6428 0.1366 0.1223; 0.6174 0.1414 0.3723; 0.6333 0.1460 0.6220; 0.6077 0.1413 0.8736; 0.5690 0.4050 0.1753; 0.6789 0.4074 0.4271; 0.5670 0.4105 0.6797; 0.6820 0.4119 0.9275; 0.6323 0.6353 0.1309; 0.6164 0.6436 0.3771; 0.6351 0.6439 0.6284; 0.6055 0.6432 0.8795; 0.5767 0.8966 0.1654; 0.6810 0.9068 0.4203; 0.5651 0.9075 0.6737; 0.6918 0.9063 0.9215; 0.9065 0.1065 0.1027; 0.8666 0.1054 0.3650; 0.8837 0.1093 0.6161; 0.8502 0.1212 0.8587; 0.8155 0.3324 0.1775; 0.9282 0.3431 0.4186; 0.8154 0.3458 0.6692; 0.9228 0.3573 0.9165; 0.8789 0.6031 0.1249; 0.8634 0.6087 0.3743; 0.8829 0.6051 0.6237; 0.8634 0.6433 0.8766; 0.8255 0.8441 0.1650; 0.9296 0.8436 0.4266; 0.8205 0.8439 0.6768"}}, "run_times": ["one phase's search with PET-MAD, and its r²SCAN+rVV10 relaxations in our DFT code, 20 runs (95 atoms): 333 to 2,843 s each on 8 vCPUs (AMD EPYC, Intel Xeon).", "tighter r²SCAN+rVV10 relaxations of the phases in our DFT code, 12 runs (95 atoms): 37 to 290 s each on 8 vCPUs (AMD EPYC, Intel Xeon).", "r²SCAN+rVV10 single points in our DFT code, with a search for lower electronic states and Bader charges (95 atoms): 1,583 s on 8 vCPUs (AMD EPYC).", "the phases, bands and saddle relaxed again in r²SCAN, in our DFT code, with steps from PET-MAD (95 atoms): 1,697 s on 8 vCPUs (Intel Xeon).", "tighter r²SCAN relaxations of the phases in our DFT code (95 atoms): 230 s on 8 vCPUs (Intel Xeon).", "r²SCAN single points in our DFT code, with a search for lower electronic states (95 atoms): 1,318 s on 8 vCPUs (Intel Xeon).", "the phases, bands and saddle relaxed again in PBEsol, in our DFT code, with steps from PET-MAD (95 atoms): 1,307 s on 8 vCPUs (Intel Xeon).", "tighter PBEsol relaxations of the phases in our DFT code (95 atoms): 146 s on 8 vCPUs (AMD EPYC).", "PBEsol single points in our DFT code, with a search for lower electronic states (95 atoms): 358 s on 8 vCPUs (Intel Xeon).", "the phases, bands and saddle relaxed again in LDA, in our DFT code, with steps from PET-MAD (95 atoms): 1,711 s on 8 vCPUs (Intel Xeon).", "tighter LDA relaxations of the phases in our DFT code (95 atoms): 351 s on 8 vCPUs (Intel Xeon).", "LDA single points in our DFT code, with a search for lower electronic states (95 atoms): 463 s on 8 vCPUs (Intel Xeon).", "HSE06 single points in our DFT code, with a search for lower electronic states (95 atoms): 1,898 s on 16 vCPUs (AMD EPYC).", "r²SCAN+rVV10 single points in our DFT code, with a search for lower electronic states, 2 runs (95 atoms): 241 to 266 s each on 8 vCPUs (Intel Xeon)."]}